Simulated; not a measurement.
{"property": "hyperfine couplings of a paramagnetic defect, as ESR and ENDOR would see them", "host": "β-Si₃N₄", "formula": "Si3N4", "defect": "P on a site of Si next to an interstitial H", "symbol": "P_Si–H_i", "charge": -1, "spin_S": "1/2", "method": "Every coupling is calculated by DFT, and not measured, in the plane-wave PAW program VASP 6.6.1 (a patched build), with the tensors as in Szász, Hornos, Marsman and Gali (Phys. Rev. B 88, 075202). Each is under its method's name: the screened hybrid HSE06; DD-PBE0, an unscreened hybrid with a share of 1/ε∞ = 0.248 of exact exchange (with ε∞ from r²SCAN in our DFT code); the meta-GGA r²SCAN; or the GGA PBEsol. With less exact exchange a trapped carrier tends to spread further. The cell has 168 sites, on r²SCAN's lattice from our DFT code, with the Γ point alone, a cutoff of 400 eV and the PAW files H, N, P_GW and Si_GW. The starting structure and the spin came from an earlier search over sites, shapes and spins, in r²SCAN and HSE06 in our DFT code. HSE06 relaxed it at that spin, aiming at forces under 0.05 eV/Å. Each method was then made self-consistent at that one structure and spin, from HSE06's orbitals. The contact term includes VASP's perturbative term for the core's polarisation at N, which VASP finds with a GGA's potential in every method. It leaves out the frozen core's polarisation at P and Si. The calculation is scalar-relativistic, with no spin–orbit coupling, and so has no g shift and no orbital term. It has no vibrations either. Nuclear spins, moments and abundances are from EasySpin's table, after Stone (IAEA INDC(NDS)-0658 and 0650).", "lab_check": "For nuclei other than transition-metal guests' own, the method passed its check against 73 measured couplings of 45 centres: HSE06's median error in a coupling's size was 7%, with 65 within 30%. DD-PBE0's was 7%, r²SCAN's 10% and PBEsol's 19%. HSE06's median error in 16 measured quadrupole couplings' sizes was 8%, and 58 of 71 centres had the point group of their source's model. Signs weren't checked, and many of the measured values were read from abstracts or from others' tables. Another 8 measured centres have no finished calculation.", "known_error": "In tests in HSE06 on a few centres, the largest coupling of the atom with the most spin changed by up to 7% in a cell twice as large (5 centres, in SiC, AlN, Si₃N₄ and HfO₂), by up to 3% with a higher cutoff and finer grids (9 centres), and by under 1% when relaxed further (10). In the first two of those tests, weaker couplings changed by up to 11% and 6%. All of those were at the Γ point. For five more centres in smaller cells of InGaZnO₄, In₂O₃ and ZnO, three of them at a mean-value point, the higher cutoff and finer grids changed none by over 4%. In narrower gaps the spin reaches further, and the errors are larger: for Se⁺ in Si, in PBEsol, 512 sites on a mesh changed the nearest Si's coupling by about 20%, and a weaker one by over a factor of two. Each PAW file was tested on a few small radicals or free ions, against all-electron X2C in PySCF in the same functional, with the coupling's operator by our own code. Each isotope below has VASP's error in a for the worst test with s-like spin, and for the worst with pure p or d spin, whose a comes from polarisation alone, where there was such a test. Those errors are percentages of the all-electron HSE06 value, and a positive one lies on the side away from zero. With p or d spin, much of r²SCAN's and PBEsol's difference from HSE06 in a is this error in the core's treatment, so b and the atoms' spins compare the functionals more fairly. The field gradients weren't tested in that way. Quadrupole couplings of B, Zn, Ga, Ge and In may be somewhat off. Searching 61 defects again, with three times the random moves, found a lower state at 7 of their 183 stable charges (4%).", "definitions": "Couplings are for H = S·A·I, with the state's whole spin S, and include the sign of the isotope's magnetic moment. The isotropic part a is the contact term. The axial part b is half of the dipolar principal value of largest size, so an axial tensor has a + 2b along its axis and a − b across it. At g = 2, 28.0 MHz splits a line by 1 mT. Vzz is the electric field gradient's principal value of largest size, and η is |Vxx − Vyy|/|Vzz|. In the methods other than HSE06, b and Vzz are from the principal values whose axes lie nearest to HSE06's. An atom's spin is the net spin, in electrons, of all the space that is nearer to it than to any other atom, so a vacancy's is shared among its neighbours. The parts by angular momentum are those within its PAW sphere, which misses much of a diffuse orbital and can take in some of a neighbour's. Places are in Å from the defect's middle. They and the axes are in the Cartesian frame of the primitive cell below. A small v is a vacancy.", "notes": ["In the search this charge was never the lowest, at any Fermi level in the gap, so it would be seen only out of equilibrium, as after light or irradiation."], "structure_in_HSE06": {"in_words": "One H lies between the sites, with 1 N at 1.02 Å. One P lies between the sites, with 2 N at 1.74 to 1.76 Å. A 4-fold site of Si is empty, 0.92 Å from the H and 1.74 Å from the P. Those two atoms are 2.65 Å apart.", "atoms_as_element_x_y_z_spin": ["H -0.96 -0.63 -0.29 0.00", "P 1.16 0.83 0.33 0.60", "N -1.90 -0.95 -0.05 0.00", "N -0.38 1.60 0.01 0.04", "N 0.80 -0.49 1.42 0.06", "N 0.68 -0.74 -1.56 0.10", "Si -2.01 -2.64 -0.04 0.00", "Si -3.18 0.16 -0.04 0.00"]}, "spin_on_all_atoms_by_element": {"HSE06": {"H": 0.0, "N": 0.31, "P": 0.6, "Si": 0.09}, "DD-PBE0": {"H": 0.0, "N": 0.31, "P": 0.6, "Si": 0.09}, "r²SCAN": {"H": 0.0, "N": 0.32, "P": 0.59, "Si": 0.1}, "PBEsol": {"H": 0.0, "N": 0.33, "P": 0.55, "Si": 0.12}}, "isotopes": {"³¹P": {"I": "1/2", "γ/2π_MHz/T": 17.251, "natural_abundance_percent": 100.0, "tests_on_radicals": {"with s-like spin": {"all_electron_a_in_HSE06_MHz": 1159, "VASP's_error_percent": {"HSE06": 2, "r²SCAN": -4, "PBEsol": 3}}, "with pure p spin": {"all_electron_a_in_HSE06_MHz": 131, "VASP's_error_percent": {"HSE06": 14, "r²SCAN": -21, "PBEsol": 31}}, "VASP's_error_in_b_in_HSE06_percent": -1}}, "¹H": {"I": "1/2", "γ/2π_MHz/T": 42.577, "natural_abundance_percent": 99.9885, "tests_on_radicals": {"with s-like spin": {"all_electron_a_in_HSE06_MHz": 1440, "VASP's_error_percent": {"HSE06": 0, "r²SCAN": 1, "PBEsol": 0}}}}, "¹⁴N": {"I": "1", "γ/2π_MHz/T": 3.078, "Q_barn": 0.02044, "natural_abundance_percent": 99.632, "tests_on_radicals": {"with s-like spin": {"all_electron_a_in_HSE06_MHz": 127, "VASP's_error_percent": {"HSE06": 2, "r²SCAN": 13, "PBEsol": 5}}, "with pure p spin": {"all_electron_a_in_HSE06_MHz": 26.2, "VASP's_error_percent": {"HSE06": 6, "r²SCAN": 67, "PBEsol": 22}}, "VASP's_error_in_b_in_HSE06_percent": 3}}, "²⁹Si": {"I": "1/2", "γ/2π_MHz/T": -8.465, "natural_abundance_percent": 4.6832, "tests_on_radicals": {"with s-like spin": {"all_electron_a_in_HSE06_MHz": -416, "VASP's_error_percent": {"HSE06": 1, "r²SCAN": -5, "PBEsol": 2}}, "with pure p spin": {"all_electron_a_in_HSE06_MHz": -145, "VASP's_error_percent": {"HSE06": 3, "r²SCAN": -15, "PBEsol": 8}}, "VASP's_error_in_b_in_HSE06_percent": -1}}}, "about_the_shells": "No symmetry was imposed on the runs. The approximate point group has those of the crystal's operations that keep the nearby atoms within 0.07 Å (0.2 Å in a flexible network, if its bonds match), and the main spins and their couplings within 15%, in HSE06 or on a mesh if one was run. Spins and tensors are averaged over it, since the supercell and its k-point often have less symmetry than the defect. Where they split like nuclei by more than that, the group found is too low. A shell is the nuclei of one element that lie about as far from the defect's middle and whose principal values match within about 5% of the largest, by symmetry or by chance. Its values are their mean, and its place, neighbours and axis are those of one of them. Only the defect's own atoms, those with the most spin and the most strongly coupled are given, and none that lies nearly as close to the defect's image in the next cell. The values are for one frozen structure, whose spin can be gathered on fewer atoms than ESR finds. A real centre that hops or tunnels between like distortions shows their average, and one on another of the host's sites may differ.", "approximate_point_group": "C1", "shells": [{"nucleus": "³¹P", "count": 1, "role": "the defect's own and the one with the most spin in HSE06", "place_Å": "1.16 0.83 0.33", "neighbours": "2 N at 1.74 to 1.76 Å", "spin_on_each_atom": {"HSE06": 0.596, "DD-PBE0": 0.596, "r²SCAN": 0.586, "PBEsol": 0.547}, "spin_in_its_sphere_in_HSE06": {"s": 0.021, "p": 0.37, "d": 0.011}, "isotropic_a_MHz": {"HSE06": 303, "DD-PBE0": 299, "r²SCAN": 423, "PBEsol": 220}, "axial_b_MHz": {"HSE06": 274, "DD-PBE0": 274, "r²SCAN": 270, "PBEsol": 247}, "principal_values_in_HSE06_MHz": [851, 43.8, 15.8], "axis_of_b_in_HSE06": "0.00 0.56 0.83"}, {"nucleus": "¹H", "count": 1, "role": "the defect's own", "place_Å": "-0.96 -0.63 -0.29", "from_the_nearest_atom_with_the_most_spin_Å": 2.65, "neighbours": "1 N at 1.02 Å", "spin_on_each_atom": {"HSE06": 0.002, "DD-PBE0": 0.002, "r²SCAN": 0.002, "PBEsol": 0.003}, "isotropic_a_MHz": {"HSE06": -0.04, "DD-PBE0": -0.05, "r²SCAN": 0.13, "PBEsol": -0.06}, "axial_b_MHz": {"HSE06": 2.2, "DD-PBE0": 2.21, "r²SCAN": 2.17, "PBEsol": 2.05}, "principal_values_in_HSE06_MHz": [4.36, -2.77, -1.72], "axis_of_b_in_HSE06": "0.86 0.51 0.07"}, {"nucleus": "¹⁴N", "count": 1, "place_Å": "0.68 -0.74 -1.56", "from_the_nearest_atom_with_the_most_spin_Å": 2.51, "neighbours": "2 Si at 1.65 to 1.66 Å", "spin_on_each_atom": {"HSE06": 0.097, "DD-PBE0": 0.096, "r²SCAN": 0.099, "PBEsol": 0.098}, "spin_in_its_sphere_in_HSE06": {"s": 0.01, "p": 0.056}, "isotropic_a_MHz": {"HSE06": 29.6, "DD-PBE0": 29.6, "r²SCAN": 32.1, "PBEsol": 25.5}, "core's_part_of_a_in_HSE06_MHz": -3.77, "axial_b_MHz": {"HSE06": 4.36, "DD-PBE0": 4.36, "r²SCAN": 4.58, "PBEsol": 4.22}, "principal_values_in_HSE06_MHz": [38.3, 25.3, 25.2], "axis_of_b_in_HSE06": "0.23 0.79 0.57", "quadrupole_coupling_eQVzz/h_MHz": {"HSE06": -1.24, "DD-PBE0": -1.24, "r²SCAN": -1.21, "PBEsol": -1.18}, "η_in_HSE06": 0.61}, {"nucleus": "²⁹Si", "count": 1, "place_Å": "-0.17 -0.16 2.83", "from_the_nearest_atom_with_the_most_spin_Å": 3.0, "neighbours": "4 N at 1.74 to 1.75 Å", "spin_on_each_atom": {"HSE06": 0.008, "DD-PBE0": 0.008, "r²SCAN": 0.008, "PBEsol": 0.009}, "spin_in_its_sphere_in_HSE06": {"s": 0.003, "p": 0.003, "d": 0.001}, "isotropic_a_MHz": {"HSE06": -33.2, "DD-PBE0": -33.2, "r²SCAN": -34.5, "PBEsol": -37.7}, "axial_b_MHz": {"HSE06": -1.69, "DD-PBE0": -1.69, "r²SCAN": -1.69, "PBEsol": -1.71}, "principal_values_in_HSE06_MHz": [-36.6, -31.8, -31.4], "axis_of_b_in_HSE06": "0.79 0.23 -0.56"}, {"nucleus": "²⁹Si", "count": 1, "place_Å": "-0.42 2.47 -1.49", "from_the_nearest_atom_with_the_most_spin_Å": 2.91, "neighbours": "4 N at 1.73 to 1.75 Å", "spin_on_each_atom": {"HSE06": 0.015, "DD-PBE0": 0.015, "r²SCAN": 0.016, "PBEsol": 0.017}, "spin_in_its_sphere_in_HSE06": {"s": 0.003, "p": 0.005, "d": 0.003}, "isotropic_a_MHz": {"HSE06": -27.4, "DD-PBE0": -27.3, "r²SCAN": -30.5, "PBEsol": -32.9}, "axial_b_MHz": {"HSE06": -1.93, "DD-PBE0": -1.93, "r²SCAN": -2.1, "PBEsol": -2.07}, "principal_values_in_HSE06_MHz": [-31.3, -25.7, -25.2], "axis_of_b_in_HSE06": "0.37 0.75 -0.55"}, {"nucleus": "²⁹Si", "count": 1, "place_Å": "-0.43 2.55 1.45", "from_the_nearest_atom_with_the_most_spin_Å": 2.59, "neighbours": "4 N at 1.72 to 1.74 Å", "spin_on_each_atom": {"HSE06": 0.036, "DD-PBE0": 0.036, "r²SCAN": 0.035, "PBEsol": 0.04}, "spin_in_its_sphere_in_HSE06": {"s": 0.002, "p": 0.003, "d": 0.01}, "isotropic_a_MHz": {"HSE06": -15.4, "DD-PBE0": -15.5, "r²SCAN": -13.8, "PBEsol": -18.2}, "axial_b_MHz": {"HSE06": -1.62, "DD-PBE0": -1.61, "r²SCAN": -1.73, "PBEsol": -1.91}, "principal_values_in_HSE06_MHz": [-18.6, -14.2, -13.3], "axis_of_b_in_HSE06": "0.71 -0.31 0.63"}, {"nucleus": "¹⁴N", "count": 1, "place_Å": "0.96 3.61 1.44", "from_the_nearest_atom_with_the_most_spin_Å": 3.0, "neighbours": "3 Si at 1.72 to 1.74 Å", "spin_on_each_atom": {"HSE06": 0.044, "DD-PBE0": 0.044, "r²SCAN": 0.046, "PBEsol": 0.046}, "spin_in_its_sphere_in_HSE06": {"s": 0.002, "p": 0.021}, "isotropic_a_MHz": {"HSE06": 4.64, "DD-PBE0": 4.63, "r²SCAN": 5.86, "PBEsol": 3.86}, "core's_part_of_a_in_HSE06_MHz": -1.72, "axial_b_MHz": {"HSE06": 1.91, "DD-PBE0": 1.91, "r²SCAN": 2.08, "PBEsol": 1.92}, "principal_values_in_HSE06_MHz": [8.45, 2.77, 2.69], "axis_of_b_in_HSE06": "-0.32 0.94 0.08", "quadrupole_coupling_eQVzz/h_MHz": {"HSE06": -2.44, "DD-PBE0": -2.45, "r²SCAN": -2.41, "PBEsol": -2.26}, "η_in_HSE06": 0.16}, {"nucleus": "¹⁴N", "count": 1, "place_Å": "0.80 -0.49 1.42", "from_the_nearest_atom_with_the_most_spin_Å": 1.76, "neighbours": "2 Si at 1.74 Å and 1 P at 1.76 Å", "spin_on_each_atom": {"HSE06": 0.057, "DD-PBE0": 0.057, "r²SCAN": 0.058, "PBEsol": 0.058}, "spin_in_its_sphere_in_HSE06": {"s": 0.001, "p": 0.025}, "isotropic_a_MHz": {"HSE06": 0.97, "DD-PBE0": 0.95, "r²SCAN": 3.57, "PBEsol": -0.39}, "core's_part_of_a_in_HSE06_MHz": -2.22, "axial_b_MHz": {"HSE06": 2.64, "DD-PBE0": 2.64, "r²SCAN": 2.79, "PBEsol": 2.54}, "principal_values_in_HSE06_MHz": [6.25, -1.9, -1.44], "axis_of_b_in_HSE06": "0.41 0.79 0.46", "quadrupole_coupling_eQVzz/h_MHz": {"HSE06": -2.85, "DD-PBE0": -2.85, "r²SCAN": -2.81, "PBEsol": -2.61}, "η_in_HSE06": 0.55}], "agreement_between_methods": {"about": "Each is against HSE06. The overlap is 1 − Σ|s − s′|/Σ(|s| + |s′|) over all atoms, and is 1 where their spins are the same. The counts and the mean are over the shells above that have a principal value of 5 MHz or more in HSE06, and the mean is of the changes' sizes, in the principal value whose axis lies nearest to that of HSE06's largest. DD-PBE0 has nearly HSE06's share of exact exchange in this host, so their agreement is little test.", "DD-PBE0": {"overlap_of_the_atoms'_spins": 1.0, "shells_with_the_same_sign_of_a": "7 of 7", "same_strongest_shell": true, "mean_change_in_the_largest_principal_value_percent": 0}, "r²SCAN": {"overlap_of_the_atoms'_spins": 0.99, "shells_with_the_same_sign_of_a": "7 of 7", "same_strongest_shell": true, "mean_change_in_the_largest_principal_value_percent": 15}, "PBEsol": {"overlap_of_the_atoms'_spins": 0.95, "shells_with_the_same_sign_of_a": "6 of 7", "same_strongest_shell": true, "mean_change_in_the_largest_principal_value_percent": 16}}, "host_crystal": {"space_group": "P6_3/m", "primitive_cell_Å": ["0.0000 0.0000 -2.9061", "3.8027 -6.5865 0.0000", "-7.6055 0.0000 0.0000"], "supercell_matrix": [[0, 2, 1], [0, 1, -1], [-4, -1, 0]], "nearest_image_Å": 13.2}, "run_times": ["a rough start in PBEsol or PBEsol+U, an HSE06 relaxation, and the couplings in HSE06 and then in the three other methods, in VASP (169 atoms): 3,015 s on 16 vCPUs (AMD EPYC)."]}